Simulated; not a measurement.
{"formula": "CsSbF6", "space_group": "R-3m", "property": "effective masses", "method": {"name": "r²SCAN without spin–orbit coupling or phonons, as the bare bands' conductivity masses, averaged over each edge's carriers at 300 K", "program": "The DFT code and BoltzTraP2 26.3.1", "known_error": "We have no test on bands as narrow as its holes', whose masses depend strongly on the functional, and whose real carriers often hop as small polarons, while in our tests the electrons' masses of 12 semiconductors were 8% off HSE06's."}, "notes": ["A carrier's mass is the harmonic mean over directions.", "The distance to the next band is the least at one k-point, among the states within 0.1 eV of the edge.", "The remaining notes are on the crystal's structure and ground state.", "The gap of a halide in r²SCAN is typically 25 to 35% too narrow, by our tests."], "values": {"electron_mass_mₑ": 0.88, "electron_masses_by_direction_mₑ": {"in the ab plane": 0.85, "along c": 0.94}, "electron_density_of_states_mass_mₑ": 0.85, "effective_density_of_conduction_states_at_300_K_per_cm3": 2e+19, "conduction_bottom_at": "Γ", "distance_to_the_next_conduction_band_eV": 4.39, "hole_mass_mₑ": 6.3, "hole_masses_by_direction_mₑ": {"in the ab plane": 5.1, "along c": 12}, "hole_density_of_states_mass_mₑ": 6.0, "effective_density_of_valence_states_at_300_K_per_cm3": 3.6e+20, "valence_top_at": "Γ", "distance_to_the_next_valence_band_eV": 0.1}, "structure": {"cell": {"a": 8.036, "c": 8.103}, "sites": [["Cs", "3a", 0, 0, 0], ["Sb", "3b", 0, 0, 0.5], ["F", "18h", 0.1102, 0.8898, 0.6375]], "relaxed_in": "r²SCAN", "starting_structure": "a calculated one from the Alexandria database"}, "ground_state": {"method": "r²SCAN", "program": "dft", "energy_above_hull_meV_per_atom": 0, "magnetic_order": "none"}, "run_times": {"this_property": ["r²SCAN single point with band energies, 3 runs (8 atoms, 80 k-points): from 8 s (bands at 53 k-points) to 9 s (bands at 78 k-points) on 4 vCPUs (Intel Xeon), summing to 26 s.", "r²SCAN single point with band energies, 2 runs (8 atoms, 80 k-points, bands at 320 k-points): 7 to 11 s each on 16 vCPUs (Intel Xeon).", "BoltzTraP2, band interpolation and Boltzmann transport (8 atoms, 5 bands, 154 irreducible k-points): 6 s on 4 vCPUs (AMD EPYC).", "Together these used 6.9 vCPU-minutes."]}}